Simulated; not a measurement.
{"property": "capture of carriers at a defect's level", "host": "wurtzite ZnO", "formula": "ZnO", "space_group": "P6_3mc", "defect": "Ga on a site of Zn next to a vacancy of O", "symbol": "Ga_Zn–v_O", "level": "(+3/+2)", "method": "Every value is calculated by DFT, and not measured, in our plane-wave PAW DFT code. Each is under its method's name: the screened hybrid HSE06; DD-r²SCAN, which is r²SCAN with a share of 1/ε∞ = 0.229 of unscreened exact exchange; the middle-range hybrid HISS; or plain r²SCAN, whose gap is too narrow. The cell has 140 sites, on r²SCAN's lattice, with one mean-value k-point and smooth cutoffs centred on 510 eV (HSE06 and HISS) and 540 eV (DD-r²SCAN and r²SCAN). Each charge's start came from a search of many sites, shapes and spins in r²SCAN and HSE06, on an earlier build. HSE06 relaxed those starts. To find two states that a downhill path joins, one charge's structure is then given the other charge and relaxed. Each method relaxed both states at those spins, and followed each along the line through the minima, with closed shells kept unpolarised. Lower electronic states were searched for at both minima's structures, and not at the other points. The points take a looser SCF tolerance than the default, which moved a test's energy by under 0.2 meV. Where the carrier leaves its orbital on the defect, the difference of the two curves is extended as a straight line. Levels have Kumagai and Oba's correction (Phys. Rev. B 89, 195205), and count from that method's own band edges. The ions beyond the cell are added, as a second vibration that a point charge displaces, to the relaxation energies, Huang–Rhys factors, light, barriers and cross-sections. Cross-sections follow Alkauskas, Yan and Van de Walle (Phys. Rev. B 90, 075202), on each method's anharmonic curves. All take HSE06's electron–phonon coupling with the bands within 26 meV of the edge, uncorrected for the cell's charge, and a point charge's Sommerfeld factor at HSE06's harmonic mean mass. That analysis is by our own code. There is no spin–orbit coupling, dispersion term, vibrational entropy or narrowing of the gap by vibrations.", "lab_check": {"result": "This kind missed most of the marks that were set before it was compared with measurements. Only its levels passed. The figures are HSE06's, mostly for Si, Ge and GaN, and no gate oxide or silicon nitride was checked.", "levels": "Passed in HSE06 and DD-r²SCAN, and missed in the other two. 55 of 57 were found, and missed by 0.13 eV on average (10% of the gap), and by up to 0.67. DD-r²SCAN's missed by 0.13, HISS's by 0.18 and r²SCAN's by 0.28. Differences within a host missed by 0.14 eV, which is 90% of their mean size, though those over 0.2 eV had the right sign in 93% of pairs. The only three in oxides (Ga₂O₃ and ZnO) were all about 0.4 eV too shallow (34 to 71% of their depth). HSE06's gaps of GaN and AlN are 8% too narrow, and the other hybrids' 5 to 16% too wide. Oxides' gaps may be further off.", "relaxation_energies": "Missed. 20 were too large by 0.17 eV on average (53% of the measured mean), as an offset and not a factor, and the other hybrids' were larger still. In GaN about 0.07 eV of that comes from how the measured ones are defined. Changes within a host were good to 28%, and those over 0.1 eV had the right sign in 96% of pairs. Ten phonon energies were 37% too low, largely as they leave out the ions beyond the cell.", "light": "Missed. All 16 energies were too low, by 0.45 eV on average (17%; DD-r²SCAN's missed by 12% and HISS's by 11%) and by up to 1.3 in ZnO, though changes over 0.2 eV within a host all had the right sign. Ten widths in GaN were within 11% on average, but their order was unreliable.", "cross_sections": "Missed badly. 30 of 44 got a value. The 16 that release under three times their relaxation energy were off by a median factor of 10, and by up to 10⁵. The other 14 were off by a median factor of about 6,000, and by up to 10¹⁰ or more, nearly all too low, as were all 7 at attractive centres.", "barriers": "Missed. The cross-sections' own had a value for only 11, which missed by 0.02 eV on average, or as much as their size. Of the 16 classical barriers on the curves, 8 were under 0.1 eV, and the rest were 0.12 to 2.3 eV. So a high barrier or a small cross-section here doesn't show that the real capture is slow."}, "known_error": "A random sample, of 69 levels of 25 defects, was repeated in HSE06 in a cell about twice as large, at one k-point. In gaps over 2 eV the levels moved by 0.3% of the gap on average, the relaxation energies by 1.5% of their mean and the barriers by 5% of theirs. In narrower gaps those were 1.3%, 7% and 27%, the last mostly in a few cases. Cross-sections typically moved under twofold, but at worst by over 10⁵ (in Ge). By the later, fuller set of those repeats, about one in nine distances between the minima, and one in seven Huang–Rhys factors, moved by 10% or more. Searching 26 crossings in all coordinates changed their barriers by about 20% of their mean, and lowered 5 by over 0.1 eV. In a small cell, VASP's HSE06 repeated 172 sums of the two relaxation energies to 0.3% of their mean in the wider gaps, and to 0.5% in the narrower. In one more it ended in another electronic state, and was 55% higher. A barrier that rests on an extended curve is rough. Searching 61 defects again, with three times the random moves, found a lower state at 7 of their 183 stable charges (4%).", "definitions": "Q is the mass-weighted distance along the straight line from the higher charge's minimum (x = 0) to the lower's (x = 1). A charge's relaxation energy is its energy at the other's structure above its own minimum. Its phonon energy is from the cell's curvature along Q about that minimum, and its Huang–Rhys factor counts the phonons in its relaxation. A barrier on the curves is the least classical energy at which the two states meet, with the carrier at its band's edge. Tunnelling or a crossing off the line can make a real activation energy far lower, and a repulsive centre's field adds to it. Marcus's is (released − λ)²/4λ, for the mean relaxation energy λ, where the two are within twofold. A capture is inverted if it releases more than the final charge's relaxation energy. Light's energies are vertical ones, between the level and that band's edge. They're given where they lie in the gap and both charges keep the carrier on the defect, and don't show that it glows. A width is at half height, for a Gaussian. It takes one vibration along the line for all those in the cell, and so is narrower than they would give wherever soft and stiff ones both take part. A cross-section is for direct capture by many phonons alone, into one final structure, and is the coefficient over √(3kT/m), with the density-of-states mass. It leaves out capture through excited or hydrogen-like states, other vibrations, Auger capture and light, so a real one can be far larger. The carrier is taken to be in its band, though many oxides trap holes by themselves. A host's atom between the sites, with an empty site beside it, has sometimes just swung aside by about 1 Å, with its bonds whole. A small v is a vacancy.", "notes_with_values_in_HSE06_unless_they_name_another_method": ["Some of these results are doubtful; see the notes after them."], "band_gap_eV": {"HSE06": 2.54, "DD-r²SCAN": 3.35, "HISS": 3.46, "r²SCAN": 1.26}, "level_above_valence_band_eV": {"HSE06": 1.81, "DD-r²SCAN": 2.28, "HISS": 2.46, "r²SCAN": 0.85}, "distance_between_the_minima_u½Å": {"HSE06": 5.95, "DD-r²SCAN": 5.91, "HISS": 5.71, "r²SCAN": 6.35}, "longest_move_of_an_atom_Å": {"HSE06": 0.4, "DD-r²SCAN": 0.4, "HISS": 0.39, "r²SCAN": 0.43}, "part_of_each_relaxation_energy_from_ions_beyond_the_cell_eV": 0.21, "states": [{"charge": 3, "net_spin_μB": 0, "structure_in_HSE06": "One Ga lies 0.88 Å from a 4-fold site of Zn, with 4 O at 1.83 to 1.99 Å. A 4-fold site of O is empty, 2.86 Å from the Ga.", "relaxation_energy_eV": {"HSE06": 1.23, "DD-r²SCAN": 1.27, "HISS": 1.34, "r²SCAN": 1.1}, "phonon_energy_meV": {"HSE06": 15, "DD-r²SCAN": 15, "HISS": 16, "r²SCAN": 14}, "Huang_Rhys_factor": {"HSE06": 71.0, "DD-r²SCAN": 73.0, "HISS": 73.0, "r²SCAN": 69.0}}, {"charge": 2, "net_spin_μB": 1, "structure_in_HSE06": "One Ga lies 0.84 Å from a 4-fold site of Zn, with 4 O at 1.83 to 2.03 Å. A 4-fold site of O is empty, 2.81 Å from the Ga.", "relaxation_is_a_rough_one_from_an_extended_curve_in": "HSE06, DD-r²SCAN, HISS and r²SCAN", "relaxation_energy_eV": {"HSE06": 0.93, "DD-r²SCAN": 1.0, "HISS": 1.09, "r²SCAN": 0.74}, "phonon_energy_meV": {"HSE06": 15, "DD-r²SCAN": 16, "HISS": 17, "r²SCAN": 13}, "Huang_Rhys_factor": {"HSE06": 50.0, "DD-r²SCAN": 53.0, "HISS": 55.0, "r²SCAN": 44.0}}], "electron_capture": {"reaction": "Ga_Zn–v_O(+3) + e⁻ → Ga_Zn–v_O(+2)", "centre": "attractive", "energy_released_eV": {"HSE06": 0.74, "DD-r²SCAN": 1.06, "HISS": 1.0, "r²SCAN": 0.41}, "barrier_rests_on_an_extended_curve_in": "HSE06, DD-r²SCAN, HISS and r²SCAN", "barrier_on_the_curves_eV": {"HSE06": 0.01, "DD-r²SCAN": 0.0, "HISS": 0.0, "r²SCAN": 0.04}, "Marcus's_barrier_eV": {"HSE06": 0.03, "DD-r²SCAN": 0.0, "HISS": 0.01, "r²SCAN": 0.07}, "absorbed_light_that_frees_the_carrier_eV": {"HSE06": 1.97, "DD-r²SCAN": 2.34, "HISS": 2.33}, "doubts_on_the_cross_section": "A value over 1.7e-13 cm² passes what s-wave scattering allows at 300 K, so it only shows that the capture is very fast.", "direct_multiphonon_cross_section_at_300_K_cm²": {"HSE06": 1.8e-11, "DD-r²SCAN": 2.8e-11, "HISS": 2.2e-11, "r²SCAN": 6.5e-12}, "its_range_among_the_hybrids_in_decades": 0.2, "in_HSE06": {"coupling_eV_per_u½Å": 0.16, "coupling_taken_at": "Ga_Zn–v_O(+2)", "Sommerfeld_factor_at_300_K": 27.0, "coefficient_at_300_K_cm³_per_s": 0.00043, "cross_section_cm²": {"150 K": 3.9e-11, "450 K": 1.1e-11}, "its_activation_energy_near_300_K_eV": -0.03}}, "hole_capture": {"reaction": "Ga_Zn–v_O(+2) + h⁺ → Ga_Zn–v_O(+3)", "centre": "repulsive", "energy_released_eV": {"HSE06": 1.81, "DD-r²SCAN": 2.28, "HISS": 2.46, "r²SCAN": 0.85}, "barrier_on_the_curves_eV": {"HSE06": 0.07, "r²SCAN": 0.01}, "Marcus's_barrier_eV": {"HSE06": 0.12, "DD-r²SCAN": 0.29, "HISS": 0.32, "r²SCAN": 0.0}, "emitted_light_eV": {"HSE06": 0.58, "DD-r²SCAN": 1.01, "HISS": 1.13}, "its_width_at_0_K_eV": {"HSE06": 0.42, "DD-r²SCAN": 0.43, "HISS": 0.45}, "doubts_on_the_cross_section": "The coupling along the line is very weak, as it is where symmetry forbids it, so other vibrations, or a band just past the edge, may carry the capture. A point charge overstates the repulsion of so heavy or weakly screened a carrier.", "direct_multiphonon_cross_section_at_300_K_cm²": {"HSE06": 1.3e-24, "DD-r²SCAN": "under 1e-24", "HISS": "under 1e-24"}, "in_HSE06": {"coupling_eV_per_u½Å": 0.0007, "coupling_taken_at": "Ga_Zn–v_O(+2)", "Sommerfeld_factor_at_300_K": 7.1e-06, "coefficient_at_300_K_cm³_per_s": 1.2e-17, "cross_section_cm²": {"150 K": "under 1e-24", "450 K": 1.2e-23}}}, "agreement_between_methods": {"the_level_lies": {"in the gap's upper half": "HSE06, DD-r²SCAN, HISS and r²SCAN"}, "the_lower_barrier_on_the_curves_is": {"the electron's": "HSE06, DD-r²SCAN and HISS", "neither, within 0.05 eV or both too high": "r²SCAN"}, "the_electron's_capture_is": {"not inverted": "HSE06, HISS and r²SCAN", "inverted": "DD-r²SCAN"}, "the_hole's_capture_is": {"inverted": "HSE06, DD-r²SCAN and HISS", "not inverted": "r²SCAN"}, "range_of_λ_among_the_hybrids_as_percent_of_its_mean": 12}, "atoms_in_HSE06": {"orbital_that_takes_the_carrier": "By Löwdin's projections at x = 0.5 and one k-point, which can make like atoms differ, it has 14% on Zn2 (mostly s), 14% on Zn1 (mostly s), 14% on Zn3 (mostly s) and 7% on Ga1 (mostly p), and 13% on the half of the atoms that is furthest from the defect.", "bonds_and_near_distances_that_change_most_Å_from_+3_to_+2": ["Zn3–Zn2 3.983 → 3.304", "Zn3–Zn1 3.983 → 3.305", "Zn1–Zn2 3.954 → 3.282", "O6–Zn1 1.883 → 1.937", "O9–Zn1 1.882 → 1.937", "O10–Zn2 1.882 → 1.936", "Zn2–O5 1.883 → 1.937", "Zn3–O8 1.883 → 1.936", "Zn3–O7 1.884 → 1.936"], "shortest_distances_between_a_vacancy's_neighbours_Å": ["Zn–Zn 3.95 → 3.28 (3.24 in the perfect crystal)", "Zn–Zn 3.98 → 3.30 (3.24 in the perfect crystal)", "Zn–Zn 3.98 → 3.30 (3.24 in the perfect crystal)", "Zn–Ga 4.29 → 3.97 (3.21 in the perfect crystal)", "Zn–Ga 4.29 → 3.97 (3.21 in the perfect crystal)", "Zn–Ga 4.32 → 3.99 (3.21 in the perfect crystal)"], "columns": "atom | place at x = 0, in Å from the defect's middle | move to x = 1, in Å | moments at x = 0 and 1, in μB | Bader charges likewise", "nearest_atoms": ["Ga1 | 0.00 0.00 -1.43 | 0.00 0.00 0.05 | 0.00 0.04 | 1.91 1.90", "O1 | -1.57 -0.91 -1.19 | -0.01 0.00 -0.01 | 0.00 0.01 | -1.32 -1.32", "O2 | 1.57 -0.91 -1.19 | 0.01 0.00 -0.01 | 0.00 0.01 | -1.31 -1.32", "O3 | 0.00 1.81 -1.19 | 0.00 0.01 -0.01 | 0.00 0.01 | -1.32 -1.32", "O4 | 0.00 0.00 -3.42 | 0.00 0.00 0.01 | 0.00 0.00 | -1.34 -1.34", "Zn1 | 1.98 -1.16 2.21 | -0.34 0.20 -0.10 | 0.00 0.18 | 1.26 1.08", "Zn2 | -1.98 -1.16 2.21 | 0.34 0.20 -0.10 | 0.00 0.18 | 1.26 1.08", "Zn3 | 0.00 2.30 2.23 | 0.00 -0.39 -0.10 | 0.00 0.18 | 1.26 1.09", "O5 | -3.23 0.01 1.41 | 0.04 -0.01 0.01 | 0.00 0.02 | -1.29 -1.30", "O6 | 3.23 0.01 1.41 | -0.04 -0.01 0.01 | 0.00 0.02 | -1.29 -1.30", "O7 | -1.62 2.81 1.42 | 0.03 -0.04 0.01 | 0.00 0.02 | -1.29 -1.29", "O8 | 1.62 2.81 1.42 | -0.03 -0.04 0.01 | 0.00 0.02 | -1.29 -1.29", "O9 | 1.61 -2.82 1.41 | -0.01 0.05 0.02 | 0.00 0.02 | -1.29 -1.29", "O10 | -1.61 -2.82 1.41 | 0.01 0.05 0.02 | 0.00 0.02 | -1.29 -1.29"]}, "curves_in_HSE06": {"columns": "x | Q in u½Å | the cell's energy in eV above its own minimum, of Ga_Zn–v_O(+3) | of Ga_Zn–v_O(+2). Brackets mark a point that the curve leaves out, as one charge's electrons are changing their state there or before it, and a dash one that wasn't obtained.", "points": ["-1.65 | -9.80 | 2.612 | (3.048)", "-1.22 | -7.27 | 1.410 | (1.883)", "-0.80 | -4.78 | 0.601 | (1.096)", "-0.38 | -2.26 | 0.135 | (0.624)", "0.00 | 0.00 | 0.000 | (0.417)", "0.25 | 1.49 | 0.060 | (0.315)", "0.50 | 2.97 | 0.245 | 0.181", "0.75 | 4.46 | 0.564 | 0.054", "1.00 | 5.95 | 1.022 | 0.000", "1.42 | 8.42 | 2.089 | 0.202", "1.70 | 10.13 | 3.010 | 0.625", "2.02 | 12.01 | (4.130) | 1.425", "2.34 | 13.88 | – | 2.630"]}, "host_crystal": {"primitive_cell_Å": ["3.2354 0.0000 0.0000", "-1.6177 2.8020 0.0000", "0.0000 0.0000 5.2115"], "supercell_matrix": [[2, 4, -1], [1, -3, -1], [-4, -3, -1]], "nearest_image_Å": 12.4, "means_over_directions_in_r²SCAN": {"optical_permittivity": 4.36, "static_permittivity": 9.08, "mean_longitudinal_optical_phonon_meV": 70}, "masses_of_one_band_and_valley_in_HSE06": {"electron": {"density_of_states": 0.25, "harmonic_mean": 0.25}, "hole": {"density_of_states": 1.7, "harmonic_mean": 0.7}}}, "notes_on_the_results": {"notes_with_values_in_HSE06_unless_they_name_another_method": ["This Ga_Zn–v_O(+2) lies 0.08 eV above the lowest that was found at that charge, and so is metastable. The level between the two charges' lowest states is at 1.73 eV from the valence band's edge.", "Ga_Zn–v_O(+2) is never the lowest charge (a negative U), by at least 0.45 eV: +3 and +1 are equal at 1.28 eV from the valence band's edge.", "In the search for starts this pair at +3 and +2 lay above its separated parts at every Fermi level, so there it isn't bound, and would last only while they can't move."]}, "run_times": ["HSE06 relaxation and search for lower electronic states in our DFT code, 4 runs (139 atoms): 19 to 31 s each on one H100.", "HSE06 in our DFT code: both charges' relaxations, the points of both curves, and the searches for lower electronic states (139 atoms): 169 s on one H100.", "HSE06 relaxation of the perfect supercell, and band edges in the primitive cell, in our DFT code (140 atoms): 13 s on one H200.", "HSE06 electron–phonon couplings with the band edges in our DFT code (139 atoms): 72 s on one H100.", "DD-r²SCAN in our DFT code: both charges' relaxations, the points of both curves, and the searches for lower electronic states (139 atoms): 179 s on one H100.", "DD-r²SCAN relaxation of the perfect supercell, and band edges in the primitive cell, in our DFT code (140 atoms): 17 s on one H200.", "HISS in our DFT code: both charges' relaxations, the points of both curves, and the searches for lower electronic states (139 atoms): 205 s on one H100.", "HISS relaxation of the perfect supercell, and band edges in the primitive cell, in our DFT code (140 atoms): 26 s on one H200.", "r²SCAN in our DFT code: both charges' relaxations, the points of both curves, and the searches for lower electronic states (139 atoms): 694 s on 32 vCPUs (AMD EPYC 9755).", "r²SCAN relaxation of the perfect supercell, and band edges in the primitive cell, in our DFT code (140 atoms): 12 s on 32 vCPUs (AMD EPYC)."]}